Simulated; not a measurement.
{"formula": "BaCaZnP2", "space_group": "Cmc2_1", "property": "relaxed structure and formation energy", "method": {"name": "r²SCAN+rVV10", "program": "dft", "known_error": "On compounds with a large volume per atom in our tests, it missed measured formation enthalpies by 0.06 eV per atom and volumes by 1.7% on average. Its competing phases and elements may have used one too. Put on one zero, their energies agreed within 0.13 meV per atom in nine of ten, but about one magnetic run in fifty ended in another state."}, "notes": ["A learned potential took the relaxation's first steps, and DFT finished it. No distortion of lower symmetry was looked for, except any that an order of spins or orbitals brings, so the crystal may be unstable against one.", "The hull is built from a list of measured and predicted phases of these elements, in the same method. Most of those were relaxed by a learned potential and then loosely by DFT, which in a few left the potential's cell as it was.", "A label such as P1 counts that element's sites, in the structure's order.", "The formation energy is relative to bcc Ba, fcc Ca, hcp Zn and black P (measured enthalpies usually start from red P or else from white P, which lies higher).", "Our list of phases has no other structure of this formula, so none was compared."], "caution": "Some of these results are doubtful; see the notes after them.", "structure": {"cell": {"a": 4.205, "b": 16.826, "c": 6.932}, "sites": [["Ba", "4a", 0, 0.2021, 0], ["Ca", "4a", 0, 0.0251, 0.2988], ["Zn", "4a", 0, 0.4114, 0.1404], ["P", "4a", 0, 0.1563, 0.5543], ["P", "4a", 0, 0.446, 0.5078]], "relaxed_in": "r²SCAN+rVV10", "before_relaxation": {"source": "a calculated one from the Open Quantum Materials Database", "space_group": "Cmc2_1", "cell": {"a": 4.235, "b": 16.93, "c": 7.008}, "sites": [["Ba", "4a", 0, 0.202, 0], ["Ca", "4a", 0, 0.0246, 0.3044], ["Zn", "4a", 0, 0.4114, 0.1426], ["P", "4a", 0, 0.1565, 0.5566], ["P", "4a", 0, 0.4458, 0.5127]]}}, "values": {"formation_energy_eV_per_atom": -1.169, "energy_above_hull_meV_per_atom": 0, "cohesive_energy_eV_per_atom": 3.81, "band_gap_eV": 0.85, "gap_is_direct": false, "least_direct_gap_eV": 0.97, "density_g_per_cm3": 4.13, "volume_Å3_per_atom": 24.52, "magnetic_order": "none", "dimensions_of_bonding": 3, "is_polar": true, "nearest_neighbours_Å": {"Zn–P": 2.46, "Ca–P": 2.83, "Ba–P": 3.18}, "neighbours": {"Ba": "6 P (5 at 3.18 to 3.26 and 1 at 3.92 Å), 1 Ca at 3.63 Å and 3 Zn (1 at 3.65 and 2 at 3.78 Å) [BaP₆ octahedron, uneven bonds, angles 80 to 107°]", "Ca": "5 P (1 at 2.83, 2 at 2.88 and 2 at 2.95 Å) and 2 Zn at 3.05 Å [1 more P at 3.49 Å]", "Zn": "4 P (2 at 2.46, 1 at 2.57 and 1 at 2.61 Å) and 2 Ca at 3.05 Å [ZnP₄ tetrahedron, angles 98 to 117°]", "P1": "2 Zn at 2.46 Å (117° apart), 1 Ca at 2.83 Å and 4 Ba (1 at 3.18, 2 at 3.20 and 1 at 3.92 Å)", "P2": "2 Zn at 2.57 and 2.61 Å (124° apart), 4 Ca (2 at 2.88 and 2 at 2.95 Å) and 2 Ba at 3.26 Å"}, "shortest_distances_of_other_pairs_Å": {"Ca–Ca": 3.57}, "lowest_mixture_of_other_formulas": [{"formula": "Ba2ZnP2", "space_group": "Ibam", "share_of_atoms": 0.5, "formation_energy_eV_per_atom": -1.114, "structure_is_by_analogy": true}, {"formula": "Ca2ZnP2", "space_group": "Cmc2_1", "share_of_atoms": 0.5, "formation_energy_eV_per_atom": -1.161, "structure_is_by_analogy": true}], "energy_above_that_mixture_meV_per_atom": -32}, "notes_on_the_results": {"notes": ["Through its 6 P, Ba shares a face with 1 Ca, edges with 6 Ba, 1 Ca and 3 Zn, and corners with 2 Ba (Ba–P–Ba 155°), 7 Ca and 6 Zn. Through its 5 P, Ca shares a face with 1 Ba, edges with 1 Ba, 4 Ca and 4 Zn, and corners with 7 Ba, 4 Ca (Ca–P–Ca 142°) and 2 Zn. Through its 4 P, Zn shares edges with 3 Ba and 4 Ca, and corners with 6 Ba, 2 Ca and 4 Zn (Zn–P–Zn 117 to 124°).", "The relaxed crystal is itself among the listed phases, one from OQMD.", "No moments survive from a start with parallel spins.", "The band gap is indirect, from Γ to the zone-boundary point k = (0, 1, 0). The least direct gap lies at the zone-boundary point k = (0, 1, 0). Here k is in the reciprocal axes of the conventional cell.", "At its size, the gap in r²SCAN+rVV10 is typically 20 to 40% too narrow, by our tests, and can be under half the real one."]}, "run_times": {"relaxation_and_ground_state": ["The learned potential PET-MAD, first guess at the structure, which DFT may not use (10 atoms): 11 s on 4 vCPUs (AMD EPYC).", "r²SCAN+rVV10 single point, 3 runs (10 atoms): from 18 s (48 k-points, spin-polarised) to 27 s (192 k-points) on 4 vCPUs (AMD EPYC), summing to 68 s.", "r²SCAN+rVV10 relaxation (10 atoms, 120 k-points, 5 steps): 14 s on 16 vCPUs (AMD EPYC).", "r²SCAN+rVV10 single point with band energies (10 atoms, 135 k-points, bands at 99 k-points): 13 s on 16 vCPUs (AMD EPYC).", "r²SCAN+rVV10 single point with band energies (10 atoms, 135 k-points, bands at 8 k-points): 16 s on 4 vCPUs (AMD EPYC).", "Together these used 14 vCPU-minutes."]}}